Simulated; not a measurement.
{"formula": "Ca2Pt3Si5", "space_group": "Ibam", "property": "plasma frequency and Fermi velocity", "method": {"name": "r²SCAN", "program": "The DFT code and BoltzTraP2 26.3.1", "known_error": "In our tests on 28 metals, its plasma frequencies missed the measured ones by 13% in the median and were mostly too high, most of all in the magnets Fe and FeSn, at 1.7 and 2.6 times the measured."}, "notes": ["BoltzTraP2 interpolated the bands from 1840 irreducible k-points. The sums over the Fermi surface are at 300 K, without spin–orbit coupling. The plasma frequency is Drude's, unscreened. All electrons are taken to have one mean free path λ, which isn't calculated. Correlations that make electrons heavier are left out."], "structure": {"cell": {"a": 10.043, "b": 11.529, "c": 5.941}, "sites": [["Ca", "8j", 0.2332, 0.3709, 0], ["Pt", "4a", 0, 0, 0.25], ["Pt", "8j", 0.1152, 0.6361, 0], ["Si", "4b", 0.5, 0, 0.25], ["Si", "8g", 0, 0.23, 0.25], ["Si", "8j", 0.1497, 0.1115, 0]], "relaxed_in": "r²SCAN", "starting_structure": "a calculated one from the Materials Project"}, "values": {"plasma_frequency_eV": 3.39, "rms_fermi_velocity_1e5_m_per_s": 5.28, "resistivity_times_mean_free_path_1e-16_ohm_m2": 24.1, "lowest_plasma_frequency_eV": 2.99, "highest_plasma_frequency_eV": 3.82, "resistivity_times_mean_free_path_along_best_axis_1e-16_ohm_m2": 19.9, "resistivity_times_mean_free_path_along_worst_axis_1e-16_ohm_m2": 28.2}, "ground_state": {"method": "r²SCAN", "program": "dft", "energy_above_hull_meV_per_atom": 0, "magnetic_order": "none"}, "notes_on_the_results": {"notes": ["The plasma frequency is 3.82 eV along c, 3.31 along b and 2.99 along a, with a root mean square of 3.39. On their own k-mesh, these sums have 0.27 states per eV and atom at the Fermi level.", "The resistivity times λ is 19.9 × 10⁻¹⁶ Ω m² along c, 25.7 along b and 28.2 along a, with a harmonic mean of 24.1."]}, "run_times": {"this_property": ["r²SCAN single point with band energies, 10 runs (20 atoms, 144 k-points): from 16 s (bands at 51 k-points) to 75 s (bands at 320 k-points) on 16 vCPUs, summing to 8.0 min.", "BoltzTraP2, band interpolation and Boltzmann transport, 5 runs (20 atoms, 7 bands): from 2 s (51 irreducible k-points) to 19 s (1,840 irreducible k-points) on 4 vCPUs (AMD EPYC), summing to 34 s.", "Together these used 2.2 vCPU-hours."]}}